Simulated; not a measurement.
{"formula": "Ba2AuZn7", "space_group": "P-4m2", "property": "Mössbauer parameters", "of": {"nucleus": "197Au"}, "method": {"name": "r²SCAN", "program": "dft", "known_error": "Those of linear gold(I) were 11 to 38% too small, and those of square-planar gold(III) up to 1.9 mm/s off, most of all where the measured one is near zero."}, "notes": ["Spin–orbit coupling is left out, which can move the gradients at and beside Au. In our tests it moved some heavy elements' by next to nothing, and Bi's in Bi₂Se₃ by over half.", "The line was fitted to shifts from −1.47 to +2.45 mm/s, so one outside that range may be further off."], "values": {"sites": {"Au": {"isomer_shift_mm_per_s": null, "quadrupole_splitting_mm_per_s": 1.84, "Vzz_1e21_V_per_m2": 17.4, "asymmetry": 0, "Vzz_axis": "along c"}}}, "structure": {"cell": {"a": 4.534, "c": 10.752}, "sites": [["Ba", "2g", 0, 0.5, 0.2494], ["Au", "1a", 0, 0, 0], ["Zn", "1b", 0.5, 0.5, 0], ["Zn", "1c", 0.5, 0.5, 0.5], ["Zn", "1d", 0, 0, 0.5], ["Zn", "2g", 0, 0.5, 0.6188], ["Zn", "2g", 0, 0.5, 0.8775]], "relaxed_in": "r²SCAN", "starting_structure": "a calculated one from the Alexandria database"}, "ground_state": {"method": "r²SCAN", "program": "dft", "energy_above_hull_meV_per_atom": 81, "magnetic_order": "none"}, "notes_on_the_results": {"notes": ["The parameters are for atoms at rest. Velocities are for the γ ray of 77.3 keV. The splitting has the sign of eQVzz, for the ground level's tabulated quadrupole moment Q of +547 mb (Stone, IAEA, INDC(NDS)-0833, 2021).", "At Au the isomer shift comes out as +4.71 mm/s.", "By Löwdin's projections in the DFT code, Au's d orbitals hold 9.77 electrons, and dxy + dx²−y² − (dxz + dyz)/2 − dz² is +0.01, with z along the axis of Vzz. These counts move charge from anions to cations, so they compare only between sites with like neighbours, and to about 0.03 electron. A positive imbalance makes Vzz more positive, but uneven p orbitals, which aren't counted, often outweigh it.", "The isomer shift is against a source in Pt, from the density at the nucleus by a straight line that is fitted to the measured shifts of 12 sites. It misses those by nearly a fifth of their range, so the shift isn't given as a value."]}, "run_times": {"this_property": ["r²SCAN single point with electric field gradients (10 atoms, 1,800 k-points): 1.9 min on 4 vCPUs (Intel Xeon).", "r²SCAN single point with electric field gradients on a coarser k-mesh as a check (10 atoms, 784 k-points): 39 s on 4 vCPUs (Intel Xeon).", "r²SCAN single point (10 atoms, 384 k-points): 30 s on 4 vCPUs (AMD EPYC).", "Together these used 12 vCPU-minutes."]}}